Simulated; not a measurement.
{"formula": "ZnScRhO4", "space_group": "Imma", "property": "dielectric response", "method": {"name": "r²SCAN perturbation theory, at 0 K", "program": "dft", "known_error": "In our tests against measurements, in r²SCAN, electronic permittivities over 5, in transition metals' compounds, were typically 16% too high (12 crystals), and static ones under 20 in those compounds were 13% off (10, mostly measured at room temperature)."}, "notes": ["In our tests on crystals that have gaps under 1.5 eV and no Pb or Bi, the electronic permittivity was up to 40% off.", "The indices and the reflectance, at normal incidence, hold well below the gap and above the vibrations, and the polarisability is by Clausius and Mossotti's relation. A single permittivity is a mean over directions, and the single index and the reflectance follow from the mean electronic permittivity. The principal indices are listed lowest first, and the birefringence is their spread.", "Tensors have x along a and y in the plane of a and b, and a Born tensor is that of the atom at its site's listed position, with a row for each direction of the field. An element's sites are numbered in the structure's order.", "The listed frequencies are harmonic, at Γ and transverse, with each degenerate set given once. Stability away from Γ wasn't calculated.", "The remaining notes are on the crystal's structure and ground state.", "The gap of an oxide of Zn, Cd, In or tetravalent Sn in r²SCAN is often half the real one."], "caution": "Some of these results are doubtful; see the notes after them.", "structure": {"cell": {"a": 6.128, "b": 6.156, "c": 8.406}, "sites": [["Zn", "4e", 0, 0.25, 0.6168], ["Sc", "4a", 0, 0, 0], ["Rh", "4c", 0.25, 0.25, 0.25], ["O", "8h", 0, 0.0238, 0.2514], ["O", "8i", 0.2301, 0.25, 0.0042]], "relaxed_in": "r²SCAN", "starting_structure": "a calculated one from the Alexandria database"}, "values": {"static_permittivity": 13.2, "electronic_permittivity": 5.41, "ionic_permittivity": 7.82, "refractive_index": 2.33, "principal_refractive_indices": [2.27, 2.274, 2.428], "birefringence": 0.157, "reflectance_below_the_gap": 0.159, "electronic_polarisability_Å3_per_formula_unit": 11.3, "static_permittivity_tensor": [[12.9, 0, 0], [0, 13.9, 0], [0, 0, 12.8]], "electronic_permittivity_tensor": [[5.89, 0, 0], [0, 5.17, 0], [0, 0, 5.15]], "born_charges_e": [{"site": "Zn", "mean": 2.37, "tensor": [[2.1, 0, 0], [0, 2.69, 0], [0, 0, 2.33]]}, {"site": "Sc", "mean": 3.96, "tensor": [[3.62, 0, 0], [0, 4.3, 1.52], [0, 1.81, 3.96]]}, {"site": "Rh", "mean": 1.95, "tensor": [[2.82, 0, 0.08], [0, 1.51, 0], [0.14, 0, 1.52]]}, {"site": "O1", "mean": -2.01, "tensor": [[-2.24, 0, 0], [0, -2.28, 0.02], [0, -0.05, -1.51]]}, {"site": "O2", "mean": -2.13, "tensor": [[-2.02, 0, -0.13], [0, -1.97, 0], [0.01, 0, -2.39]]}], "infrared_active_frequencies_cm-1": [124, 127, 163, 169, 170, 232, 239, 310, 315, 390, 408, 423, 423, 440, 465, 500, 554, 562, 580, 632], "permittivity_that_each_adds": [0.03, 0.83, 0.18, 0.26, 0.41, 0.98, 1.15, 0.05, 0.02, 0.35, 0.72, 0.25, 0.71, 0.08, 0.5, 0.72, 0.13, 0.21, 0.23, 0.02], "other_optical_frequencies_cm-1": [153, 162, 164, 195, 226, 390, 400, 419, 443, 447, 459, 479, 488, 490, 504, 554, 560, 577, 648], "highest_polar_longitudinal_frequency_cm-1": 660}, "ground_state": {"method": "r²SCAN", "program": "dft", "energy_above_hull_meV_per_atom": 5, "magnetic_order": "none"}, "notes_on_the_results": {"notes": ["The k-mesh may be coarse for the vibrations. It wasn't refined further, since a small error in their forces would change the static permittivity by under 4%.", "The least direct gap is only 1.16 eV in r²SCAN, whose gaps are usually too narrow, so the electronic permittivity and the figures that grow with it may be too large. In our tests r²SCAN's ε∞ was 7% above measurement in GaAs, but 29% in Cu₂O, whose band edge has d states.", "Of the 7.82 that the ions add to the mean permittivity, 1.15 comes from the vibration at 239 cm⁻¹ (kinetic energy 40% Sc, 32% Zn and 19% Rh), 0.98 from that at 232 cm⁻¹ (63% Sc and 32% Rh) and 0.83 from that at 127 cm⁻¹ (50% Rh, 28% Zn and 19% O). The polar vibrations' mean frequency, weighted by what each adds and taken over inverse squares, is 237 cm⁻¹.", "The lowest optical vibration's kinetic energy is 43% Sc, 42% Zn and 11% O, and the highest one's 100% O.", "The structure's symmetry forbids piezoelectricity."]}, "run_times": {"this_property": ["r²SCAN DFPT Γ-point phonons, permittivity and Born charges with their ground state (14 atoms, 5×5×5 k-mesh, further k-points of its own for the field's response): 41 s on 16 vCPUs (AMD EPYC)."]}}